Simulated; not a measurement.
{"formula": "ZrNb3", "space_group": "Immm", "property": "orbital make-up of the electronic states", "method": {"name": "r²SCAN, with Löwdin's projections of the states", "program": "our DFT code", "known_error": "In our tests on 61 crystals, our DFT code and VASP agreed within 0.05 eV on a centre and 1 point on a share nine times in ten, but another choice of orbitals often changes a share by 10 to 60% of itself, and typically moves a centre by 0.1 eV, or by 0.3 for an early metal's d and 0.7 for a metal's p."}, "notes": ["Our DFT code projects the states on free atoms' orbitals, made orthogonal by Löwdin's method, and our own script averages over energy, so counts and shares are approximate.", "A shell's centre is the mean energy of the middle 80% of its filled states, over all its element's atoms, and its marks are the means around their 10% and 90% points. Its count includes its share of the bonds, so a formally empty shell has one too.", "Energies are from the Fermi level, and states are counted down to −17 eV. A shell may have gaps between its marks, so its centre is a mean and needn't be a level. Weight in a distant band can pull a mark far out, and the centre too.", "Densities of states are of both spins, and are converged to about 5%, except beside narrow peaks and in dips. Those at the Fermi level are averaged over about 0.1 eV, so beside a steep edge they take in its tail.", "The rest of the states lies in shells that aren't named, such as most elements' outer s, or in no orbital, as between the atoms. Most metals' empty p shells aren't projected on, so their neighbours' counts and shares take in part of that weight."], "values": {"filled_shells": {"Zr 4d": {"electrons_per_atom": 3.0, "centre_eV": -1.56, "lower_mark_eV": -3.1, "upper_mark_eV": -0.3}, "Nb 4d": {"electrons_per_atom": 4.3, "centre_eV": -1.54, "lower_mark_eV": -3.0, "upper_mark_eV": -0.3}}, "states_at_the_fermi_level_per_eV_per_atom": 1.52, "mean_states_per_eV_per_atom_in_ranges_from_the_fermi_level": {"−1.5 to 0 eV": 1.58, "−0.3 to 0 eV": 1.62, "0 to 0.3 eV": 1.26, "0 to 1.5 eV": 0.77}, "shares_at_the_fermi_level_percent": {"Nb 4d": 66, "Zr 4d": 19, "the rest": 15}, "states_at_the_fermi_level_per_eV_per_atom_of_its_element": {"Zr 4d": 1.13, "Nb 4d": 1.34}}, "structure": {"cell": {"a": 3.357, "b": 4.88, "c": 9.347}, "sites": [["Zr", "2a", 0, 0, 0], ["Nb", "2c", 0.5, 0.5, 0], ["Nb", "4j", 0.5, 0, 0.263]], "relaxed_in": "r²SCAN", "starting_structure": "a calculated one, made by putting other elements into a structure from the Materials Project or the Crystallography Open Database and relaxing it with the learned potential PET-OMat"}, "ground_state": {"method": "r²SCAN", "program": "our DFT code", "energy_above_hull_meV_per_atom": 72, "magnetic_order": "none"}, "notes_on_the_results": {"notes": ["Within 1.5 eV of the Fermi level the density of states, per eV and atom and averaged over about 0.1 eV, is highest (1.94) at −1.15 eV. It stays above half of that from −1.58 to +0.47 eV, which reaches beyond those 1.5 eV. Within 1.5 eV of the Fermi level it is lowest (0.43) at +1.35 eV."]}, "run_times": {"this_property": ["Our DFT code, r²SCAN single point with density of states (4 atoms, 11×11×11 k-mesh, 21×21×21 k-mesh for the density of states): 21 s on 16 vCPUs (AMD EPYC)."]}}